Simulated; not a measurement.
{"formula": "Bi2MnTe4", "space_group": "R-3m", "property": "the optical frequencies, with the atoms that move in each", "method": {"name": "lattice dynamics at Γ, starting from the crystal as relaxed in HSE06+D3", "program": "our DFT code", "as_run": ["Our DFT code calculated the vibrations at Γ by perturbation theory in HSE06+D3, for the relaxed crystal, in its magnetic order. The force constants come from a coarser k-mesh than usual, on which soft polar vibrations come out too soft."], "in_general": "The harmonic frequencies at the zone centre of the primitive cell are calculated in the ground state's own method and magnetic order, for a metal or an insulator. They leave out the longitudinal shift, anharmonicity and the rest of the zone, so they can't show that a crystal is stable. Against 15 or more crystals' measurements, r²SCAN's and HSE06's highest frequency was typically 2 or 3% off, more if soft. Our DFT code gives the force constants, or VASP the forces on displaced atoms, from which our own scripts take them. The scripts impose the crystal's symmetry and the acoustic sum rule, and find the modes."}, "notes": ["Our DFT code calculated the vibrations at Γ by perturbation theory in HSE06+D3, for the relaxed crystal, in its magnetic order. The force constants come from a coarser k-mesh than usual, on which soft polar vibrations come out too soft."], "caution": "Some of these results are doubtful; see the notes after them.", "values": {"lowest_optical_vibration_at_Γ_in_cm⁻¹": null, "highest_vibration_at_Γ_without_the_longitudinal_shift_in_cm⁻¹": null}, "structure": {"cell": {"a": 4.253, "c": 39.992}, "sites": [["Bi", "6c", 0, 0, 0.4237], ["Mn", "3a", 0, 0, 0], ["Te", "6c", 0, 0, 0.1335], ["Te", "6c", 0, 0, 0.295]], "relaxed_in": "HSE06+D3", "starting_structure": "a measured one from the Crystallography Open Database"}, "notes_on_the_results": {"notes": ["This tool's values are printed only as calculated, and are too unsure to count as results. It has a soft vibration that may be polar, which may need a finer k-mesh than is used for a cell of this size.", "Optical vibrations at Γ in cm⁻¹, each with the element that has the largest share of its kinetic energy: 34 (×2, 71% Bi), 54 (52% Bi), 59 (×2, 54% Te), 83 (×2, 88% Te), 90 (80% Te), 102 (×2, 65% Te), 121 (×2, 82% Te), 130 (100% Te), 139 (45% Te), 145 (×2, 68% Mn), 157 (53% Te), 167 (57% Mn). In a polar crystal these are the transverse frequencies.", "Each element's frequency in cm⁻¹, if one of its atoms moved in every primitive cell, all in step, with the other atoms held, as a root mean square over sites and directions: Bi 82, Mn 136 and Te 100. The root mean square of all the frequencies at Γ, with the three acoustic ones as zero, is 101 cm⁻¹."], "on_the_method": {"caveats": ["D3's coefficients change steeply with this crystal's size, which may have given it a false cell, energy, modulus or magnetic order."]}}, "run_times": {"this_calculation": ["Our DFT code, HSE06+D3 DFPT Γ-point phonons with their ground state (14 atoms, 16 k-points, spin-polarised): 71 min on 32 vCPUs (Intel Xeon)."]}}